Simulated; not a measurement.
{"formula": "GdIrSi3", "space_group": "I4mm", "property": "relaxed structure and formation energy", "method": {"name": "r²SCAN", "program": "dft", "known_error": "On alloys and other crystals with few anions or none in our tests, it missed measured formation enthalpies by 0.05 eV per atom and volumes by 1.5% on average. Its competing phases and elements may have used one too. Put on one zero, their energies agreed within 0.13 meV per atom in nine of ten, but about one magnetic run in fifty ended in another state."}, "notes": ["A learned potential took the relaxation's first steps, and DFT finished it. No distortion of lower symmetry was looked for, except any that an order of spins or orbitals brings, so the crystal may be unstable against one.", "The values with spin–orbit coupling rest on a further run, with no atom moved and the spins started along c. All the others leave it out.", "The hull is built from a list of measured and predicted phases of these elements, in the same method. Most of those were relaxed by a learned potential and then loosely by DFT, which in a few left the potential's cell as it was.", "In our tests the cohesive energies of 22 transition metals missed by 0.4 eV per atom on average, and a compound carries its elements' errors in proportion.", "The states at the Fermi level are averaged over about 0.1 eV.", "A label such as Si1 counts that element's sites, in the structure's order.", "The formation energy is relative to ferromagnetic hcp Gd, fcc Ir and diamond Si.", "Our list of phases has no other structure of this formula, so none was compared.", "r²SCAN can choose the wrong magnetic order in a metal."], "structure": {"cell": {"a": 4.189, "c": 9.799}, "sites": [["Gd", "2a", 0, 0, 0], ["Ir", "2a", 0, 0, 0.344], ["Si", "2a", 0, 0, 0.5821], ["Si", "4b", 0, 0.5, 0.2328]], "relaxed_in": "r²SCAN", "before_relaxation": {"source": "a calculated one from the Materials Project", "space_group": "I4mm", "cell": {"a": 4.212, "c": 9.827}, "sites": [["Gd", "2a", 0, 0, 0], ["Ir", "2a", 0, 0, 0.3455], ["Si", "2a", 0, 0, 0.5842], ["Si", "4b", 0, 0.5, 0.2343]]}}, "values": {"formation_energy_eV_per_atom": -0.83, "energy_above_hull_meV_per_atom": 0, "cohesive_energy_eV_per_atom": 5.86, "band_gap_eV": 0.0, "states_at_fermi_level_per_eV_per_atom": 0.27, "unenhanced_sommerfeld_coefficient_mJ_per_K2_per_mol_of_atoms": 0.63, "density_g_per_cm3": 8.38, "volume_Å3_per_atom": 17.2, "magnetic_order": "antiferromagnetic", "kind_of_order_is_decided_in_this_method": true, "net_moment_μB_per_formula_unit": 0.0, "formation_energy_with_spin_orbit_eV_per_atom": -0.825, "band_gap_with_spin_orbit_eV": 0.0, "states_at_fermi_level_with_spin_orbit_per_eV_per_atom": 0.27, "dimensions_of_bonding": 3, "is_polar": true, "nearest_neighbours_Å": {"Ir–Si": 2.33, "Gd–Si": 3.07}, "neighbours": {"Gd": "12 Si (4 at 3.07, 4 at 3.10 and 4 at 3.35 Å) and 5 Ir (4 at 3.33 and 1 at 3.37 Å)", "Ir": "5 Si (1 at 2.33 and 4 at 2.36 Å) and 5 Gd (4 at 3.33 and 1 at 3.37 Å)", "Si1": "1 Ir at 2.33 Å, 4 Si at 2.56 Å and 4 Gd at 3.07 Å", "Si2": "2 Ir at 2.36 Å, 2 Si at 2.56 Å and 4 Gd (2 at 3.10 and 2 at 3.35 Å) [4 more Si at 2.96 Å]"}, "lowest_mixture_of_other_formulas": [{"formula": "Gd2Ir3Si5", "space_group": "Ibam", "share_of_atoms": 0.667, "formation_energy_eV_per_atom": -1.026, "structure_is_by_analogy": true}, {"formula": "Gd10Si17", "space_group": "Imm2", "share_of_atoms": 0.18, "formation_energy_eV_per_atom": -0.691, "structure_is_by_analogy": true}, {"formula": "Si", "share_of_atoms": 0.153}], "energy_above_that_mixture_meV_per_atom": -21}, "notes_on_the_results": {"notes": ["The relaxed crystal is itself among the listed phases, one from the Materials Project, and the Materials Project or the COD lists a sample in its space group.", "Its electrons could fill whole bands, but these overlap the next by at least 0.85 eV."]}, "run_times": {"relaxation_and_ground_state": ["r²SCAN single point, 9 runs (spin-polarised): from 8 s (5 atoms, 128 k-points) to 25 s (10 atoms, 216 k-points, light settings) on 4 vCPUs (AMD EPYC), summing to 2.1 min.", "r²SCAN single point, 2 runs (10 atoms, spin-polarised): 10 s (576 k-points) and 11 s (256 k-points, light settings) on 16 vCPUs (AMD EPYC).", "r²SCAN relaxation (5 atoms, 512 k-points, spin-polarised, 5 steps): 22 s on 4 vCPUs (AMD EPYC).", "r²SCAN single point with band energies (10 atoms, 576 k-points, bands at 144 k-points, spin-polarised): 21 s on 16 vCPUs (AMD EPYC).", "r²SCAN single point with density of states (10 atoms, 147 k-points, 1,176-point k-mesh for the density of states, spin-polarised): 13 s on 16 vCPUs (AMD EPYC).", "r²SCAN+SOC single point with density of states (10 atoms, 147 k-points, 1,176-point k-mesh for the density of states): 79 s on 16 vCPUs (AMD EPYC).", "Together these used 46 vCPU-minutes."]}}